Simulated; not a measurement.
{"formula": "Ba2LaHfO6", "space_group": "C2/m", "property": "Bader charges", "method": {"name": "r²SCAN, with Bader's analysis of the density", "program": "our DFT code", "known_error": "In our tests on over 100 crystals, our DFT code's and VASP's mean charges of an element differed by 0.01 e in the median, and by about 0.3 e at most, in perchlorates, where our DFT code's match a calculation with all the electrons."}, "notes": ["A Bader charge is not an oxidation state: in a salt it's usually smaller, and in an alloy it also counts how the atoms share the space.", "Our own script averages the atoms' charges, and gives any maximum of the density on a bond between two like atoms of a non-metal or metalloid to those atoms.", "Electrons between the atoms, as in an electride, count as an atom's unless the density has a maximum there.", "The values leave out spin–orbit coupling.", "The remaining notes are on the crystal's structure and ground state.", "r²SCAN can give a metal moments that are too large, or that the real one lacks, and can choose the wrong order."], "caution": "The crystal's structure or ground state is in some doubt; see the notes after the results.", "structure": {"cell": {"a": 10.648, "b": 6.147, "c": 6.223, "beta": 124.98}, "sites": [["Ba", "4i", 0.2476, 0, 0.7383], ["La", "2a", 0, 0, 0], ["Hf", "2d", 0, 0.5, 0.5], ["O", "4i", 0.2681, 0, 0.1888], ["O", "8j", 0.0453, 0.2629, 0.3139]], "relaxed_in": "r²SCAN", "starting_structure": "a calculated one from the Alexandria database"}, "values": {"mean_charges_e": {"Ba": 1.58, "La": 2.1, "Hf": 2.66, "O": -1.32}, "mean_basin_volumes_Å3": {"Ba": 24.1, "La": 17.7, "Hf": 9.9, "O": 15.2}}, "ground_state": {"method": "r²SCAN", "program": "our DFT code", "energy_above_hull_meV_per_atom": 127, "magnetic_order": "ferromagnetic", "kind_of_order_is_decided_in_this_method": false}, "notes_on_the_results": {"notes": ["The remaining notes are on the crystal's structure and ground state.", "The magnetic order is undecided, since the lowest states are too close to rank with confidence.", "The crystal's carriers and moments are those of holes in its anions' p bands. A functional without exact exchange spreads such holes too far, and so can a hybrid on the same symmetric structure. A real crystal would probably trap them, on single anions or in bonds between two, and not be a magnetic metal."]}, "run_times": {"this_property": ["Our DFT code, r²SCAN single point with Bader charges (10 atoms, 8×8×8 k-mesh, spin-polarised): 53 s on 16 vCPUs (AMD EPYC)."]}}